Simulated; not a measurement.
{"formula": "Y4Te2SeS4", "space_group": "C2/m", "property": "lattice thermal conductivity", "of": {"temperature_K": 300}, "method": {"name": "the phonons' Boltzmann equation with three-phonon, four-phonon and isotope scattering, and wave-like tunnelling between branches, on forces from r²SCAN+rVV10", "program": "The DFT code, phono3py 4.13 and FourPhonon 1.3, with our own scripts for the force constants", "known_error": "In our test of r²SCAN near 300 K on 44 crystals that are bonded in three dimensions, it lay typically 13% above single crystals' measured values and 50% above polycrystals', and one in ten was off by a factor of 2."}, "notes": ["The crystal is taken as perfectly ordered, and any mixing of its elements on one kind of site, as in a solid solution, would usually lower the conductivity, and greatly if their masses differ widely.", "The conductivity is a mean over directions, for the perfect lattice as it is at 0 K, whether or not that survives to this temperature.", "The force constants were fitted to the forces in 128 randomly displaced supercells, with Born charges found by perturbation theory with r²SCAN.", "The strongest bonds set the cubic forces' share, which says little of a loosely held atom.", "The carriers' medians are weighted by the heat that each mode carries, and that of the free path needn't be the product of the other two. These medians follow whichever modes still carry the heat, so more scattering can raise them.", "Branches are counted from the lowest at each wavevector.", "The phonons' mesh has 810 wavevectors, and a listed mode's share of the heat is that of all its equivalent wavevectors together. The modes nearest Γ also stand for the longer waves that the mesh misses, so their shares, and those of the lowest frequencies, depend on the mesh.", "Tunnelling between branches is in the conductivity, and is left out of the shares of the heat and of the medians.", "Wavevectors q are in the reciprocal axes of the conventional cell.", "The values leave out spin–orbit coupling.", "The remaining notes are on the crystal's structure and ground state.", "The gap in r²SCAN+rVV10 is typically 20 to 30% too narrow, by our tests."], "structure": {"cell": {"a": 6.665, "b": 13.548, "c": 6.665, "beta": 104.45}, "sites": [["Y", "8j", 0.2492, 0.3429, 0.7493], ["Te", "4i", 0.3673, 0, 0.6321], ["Se", "2a", 0, 0, 0], ["S", "4g", 0, 0.2868, 0], ["S", "4h", 0, 0.2128, 0.5]], "relaxed_in": "r²SCAN+rVV10", "starting_structure": "a calculated one, made by putting other elements into a structure from the Materials Project or the Crystallography Open Database and relaxing it with the learned potential PET-OMat"}, "values": {"conductivity_W_per_m_K": 3.0, "conductivity_by_axis_W_per_m_K": {"a": 3.1, "b": 2.7, "c": 3.2}, "principal_conductivities_W_per_m_K": [2.7, 3.0, 3.3], "isotopically_pure_conductivity_W_per_m_K": 3.0, "conductivity_in_100_nm_grains_W_per_m_K": 2.1, "conductivity_by_axis_within_one_100_nm_grain_W_per_m_K": {"a": 2.3, "b": 1.7, "c": 2.3}, "frequency_below_which_heat_is_carried_in_100_nm_grains_cm-1": {"50%": 65, "90%": 255}, "percent_of_heat_by_the_lowest_three_branches_in_100_nm_grains": 44, "lattice_thermal_diffusivity_mm2_per_s": 2.0, "isochoric_heat_capacity_MJ_per_m3_K": 1.46, "heat_carriers": {"median_free_path_nm": 26, "median_speed_km_per_s": 2.3, "median_lifetime_ps": 11, "percent_of_heat_capacity_that_carries_half_the_heat": 1.2}, "frequency_below_which_heat_is_carried_cm-1": {"50%": 47, "90%": 239}, "percent_of_heat_by_frequency_cm-1": {"0 to 50": 52, "50 to 100": 25, "100 to 150": 9, "150 to 200": 3, "200 to 250": 3, "250 to 300": 6, "over 300": 2}, "percent_of_heat_by_branch": {"1": 19, "2": 21, "3": 20, "4": 10, "5": 1, "6": 1, "7 to 33": 30}, "modes_that_carry_the_most_heat": [{"branch": 1, "at": "q = (0, 1/5, 1/9)", "equivalent_wavevectors": 4, "frequency_cm-1": 19, "speed_km_per_s": 2.4, "lifetime_ps": 140, "percent_of_heat": 3.3}, {"branch": 1, "at": "q = (1/9, 1/5, 0)", "equivalent_wavevectors": 4, "frequency_cm-1": 19, "speed_km_per_s": 2.5, "lifetime_ps": 140, "percent_of_heat": 3.2}, {"branch": 3, "at": "q = (0, 1/5, 0)", "equivalent_wavevectors": 2, "frequency_cm-1": 23, "speed_km_per_s": 4.5, "lifetime_ps": 75, "percent_of_heat": 3.1}, {"branch": 3, "at": "q = (0, 0, 1/9)", "equivalent_wavevectors": 2, "frequency_cm-1": 26, "speed_km_per_s": 4.3, "lifetime_ps": 55, "percent_of_heat": 2.5}, {"branch": 3, "at": "q = (1/9, 0, 0)", "equivalent_wavevectors": 2, "frequency_cm-1": 26, "speed_km_per_s": 4.3, "lifetime_ps": 56, "percent_of_heat": 2.5}, {"branch": 2, "at": "q = (1/9, 0, −1/9)", "equivalent_wavevectors": 2, "frequency_cm-1": 18, "speed_km_per_s": 2.4, "lifetime_ps": 130, "percent_of_heat": 1.8}, {"branch": 2, "at": "q = (1/9, 0, 0)", "equivalent_wavevectors": 2, "frequency_cm-1": 15, "speed_km_per_s": 2.6, "lifetime_ps": 110, "percent_of_heat": 1.8}, {"branch": 2, "at": "q = (0, 0, 1/9)", "equivalent_wavevectors": 2, "frequency_cm-1": 16, "speed_km_per_s": 2.7, "lifetime_ps": 100, "percent_of_heat": 1.7}], "heat_capacity_weighted_anharmonic_linewidth_percent_of_frequency": 1.7, "cubic_forces_at_classical_thermal_displacements_percent_of_harmonic": 18, "four_phonon_percent_of_heat_carrying_phonons_scattering": 12, "tunnelling_percent_of_conductivity": 6}, "ground_state": {"method": "r²SCAN+rVV10", "program": "dft", "energy_above_hull_meV_per_atom": 11, "magnetic_order": "none"}, "notes_on_the_results": {"notes": ["The direction of the lowest principal value lies along b.", "The conductivity would be 17% higher without four-phonon scattering, and unchanged in the relaxation-time approximation.", "Our own correction for the longest sound waves, which phono3py's mesh samples poorly, gives 12% of the conductivity.", "The grains' walls are taken to scatter every phonon. The conductivity in grains includes 0.17 W/(m K) of tunnelling, which was calculated again with the walls' scattering added to the modes' widths. The values by axis within one grain include tunnelling.", "Tunnelling isn't calculated again for the mean values without four-phonon scattering and with one isotope of each element, but is held at 0.17 W/(m K).", "By the fitted force constants, the lowest optical mode at Γ is 43 cm⁻¹, with 86% of its kinetic energy on Se and 13% on Te; and the lowest mode of the waves that double the cell, at q = (1/2, 1/2, 1/2), is 33 cm⁻¹, with 61% of its kinetic energy on Se and 26% on Te. Under 40 cm⁻¹ the fit can be off by tens of cm⁻¹, and can hide a weak instability. A mode can be low because its atoms are heavy, so these shares needn't show which atom is held most loosely.", "A separate calculation of its harmonic spectrum, by frozen waves, found no imaginary mode at its own wavevectors."]}, "run_times": {"this_property": ["Drawing of randomly displaced supercells: 1 s on 4 vCPUs (Intel Xeon).", "r²SCAN+rVV10 single point, 132 runs: from 7 s (33 atoms, 12 k-points) to 24 s (55 atoms, 12 k-points) on 16 vCPUs (AMD EPYC), summing to 30 min.", "r²SCAN DFPT permittivity and Born charges with their ground state (11 atoms, 60 k-points, 6×6×6 k-mesh for the density and further k-points of its own for the field's response): 73 s on 16 vCPUs (AMD EPYC).", "phono3py and FourPhonon, phonon Boltzmann transport with three-phonon scattering and randomly sampled four-phonon processes, after a fit of force constants to given forces (11 atoms, 810 three-phonon q-points): 8.1 min on 16 vCPUs (AMD EPYC).", "Together these used 10 vCPU-hours."]}}